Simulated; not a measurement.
{"formula": "Na2Nb3Cl9", "space_group": "C2/m", "property": "Bader charges", "method": {"name": "r²SCAN, with Bader's analysis of the density", "program": "our DFT code", "known_error": "In our tests on over 100 crystals, our DFT code's and VASP's mean charges of an element differed by 0.01 e in the median, and by about 0.3 e at most, in perchlorates, where our DFT code's match a calculation with all the electrons."}, "notes": ["Sites are numbered by element in the order of the structure's list, and are given only where an element's atoms differ by 0.05 e or more.", "A Bader charge is not an oxidation state: in a salt it's usually smaller, and in an alloy it also counts how the atoms share the space.", "Our own script averages the atoms' charges, and gives any maximum of the density on a bond between two like atoms of a non-metal or metalloid to those atoms.", "The remaining notes are on the crystal's structure and ground state.", "The gap of a halide in r²SCAN is typically 25 to 35% too narrow, by our tests."], "structure": {"cell": {"a": 9.523, "b": 16.133, "c": 9.364, "beta": 113.38}, "sites": [["Na", "8j", 0.1158, 0.1608, 0.35], ["Nb", "4i", 0.3639, 0, 0.1266], ["Nb", "8j", 0.1361, 0.4101, 0.1442], ["Cl", "4g", 0, 0.287, 0], ["Cl", "4i", 0.1748, 0, 0.6606], ["Cl", "4i", 0.193, 0, 0.2867], ["Cl", "8j", 0.0032, 0.394, 0.3192], ["Cl", "8j", 0.1793, 0.1074, 0.9779], ["Cl", "8j", 0.1887, 0.2049, 0.6643]], "relaxed_in": "r²SCAN", "starting_structure": "a calculated one from the Materials Cloud three-dimensional crystals database, as copied in the data set Massive Atomic Diversity"}, "values": {"mean_charges_e": {"Na": 0.91, "Nb": 1.39, "Cl": -0.67}, "charges_of_unlike_sites_e": {"Cl1": -0.62, "Cl2": -0.63, "Cl3": -0.75, "Cl4": -0.61, "Cl5": -0.62, "Cl6": -0.77}, "mean_basin_volumes_Å3": {"Na": 11.2, "Nb": 13.8, "Cl": 29.6}}, "ground_state": {"method": "r²SCAN", "program": "our DFT code", "energy_above_hull_meV_per_atom": 4, "magnetic_order": "none"}, "run_times": {"this_property": ["Our DFT code, r²SCAN single point with Bader charges (28 atoms, 4×4×4 k-mesh): 16 s on 16 vCPUs (AMD EPYC)."]}}